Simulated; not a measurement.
{"subject": "Diffusion of one Ag adatom on Mo(110) under 3% of biaxial tension", "series": ["Adatoms on Mo(110) under 3% of biaxial tension, in which the adatom changes", "Ag adatoms on Mo(110), under strain, in which the biaxial strain changes"], "substrate": "The cell has Mo₆₄ and one adatom, in 11.22 × 11.22 Å at 109°, and is 22.2 Å high. It was cut from the bcc crystal (a = 3.143 Å in r²SCAN+rVV10), with close-packed rows along x, and its lowest 32 atoms are held. The clean slab was relaxed in each semilocal method, also from one random shake, which found nothing lower by over 0.02 eV. No other reconstruction was tried, whatever the real face does.", "method": {"r²SCAN+rVV10": "Plane-wave PAW in the DFT code, with a cutoff of 450 eV (the middle of a smooth one), 3 × 3 k-points centred on Γ, Gaussian smearing of 0.15 eV extrapolated to zero, and a dipole correction. Sites and saddles were run without spin, unless a test of each found a lower magnetic state. Each site and saddle is converged to 0.03 eV/Å on DFT's own forces, and each saddle's DFT curvature along its path is negative or nearly zero, unless a doubt says otherwise. Forces had an SCF tolerance of 1e-6 eV an atom, which is looser than the default. Each energy had the default, and the program's search for lower electronic states.", "PBEsol": "Converged in the same way at its own lattice constant (-0.4%), with a cutoff of 420 eV. Its points began at r²SCAN+rVV10's, and it had no search of its own for other sites or paths.", "RPBE": "Converged in the same way at its own lattice constant (+1.0%), with a cutoff of 420 eV. Its points began at r²SCAN+rVV10's, and it had no search of its own for other sites or paths.", "search": "The learned potential PET-MAD-S v1.6.0 and then PET-OMat-S v1.0.0, corrected to this case's 10 r²SCAN+rVV10 points, proposed the structures. From 6 unlike places it found 1 site and traced 2 paths between sites, and 3 exchanges with one surface atom, of which DFT followed the lowest if it came within about 0.6 eV of the hops. Every energy here is DFT's, but which sites a saddle joins, and the stability of each point in other directions, rest on that corrected potential. An exchange that DFT didn't follow can still end far below the adatom's lowest site.", "left_out": "The energies have no zero-point or thermal part, and no spin–orbit coupling. The cell is neutral, and the surface has no defects but those named."}, "known_errors": ["No measurement on a strained, capped, alloyed or partly covered metal was compared. Against 87 measured barriers on flat faces, mostly of metals, r²SCAN+rVV10's median error is 26% (0.08 eV), more often too high than too low, which misses our mark of 20%. Between cases that share an adatom or a substrate and differ by over 0.1 eV, it has the right order in 169 of 186 pairs, with a mean error of 47% of the mean difference. The measurements have errors too, and those of different laboratories sometimes differ severalfold. On the 67 that all three have, the median errors are 25% in r²SCAN+rVV10, 26% in PBEsol and 19% in RPBE.", "Against 26 measured adsorption energies of metal atoms, nearly all on metals, r²SCAN+rVV10's median error is 26% (0.53 eV; always guessing the measured median gives 15%), and it binds too strongly in 21. That misses our mark of 10%.", "A harder search from other starts, begun on another potential, was made for 24 random cases of this sort. It changed none of 31 barriers by over 0.03 eV, and 2 more had a value in only one of the searches. Rearranged structures are only met by chance, and it met one over 0.1 eV below the usual search's lowest in 1 of those cases. In one its lowest site was 1.6 eV (20%) higher.", "In 15 random cases on flat metals, two more layers with a finer k-mesh and more vacuum changed barriers by a mean of 0.01 eV (2% of their mean size) and at most 0.03 eV, and adsorption energies by a mean of 0.04 eV (1% or less of their mean size) and at most 0.14 eV. In 1 case the larger cell gave no barrier. In one more the two cells' lowest sites were unlike structures, 2.8 eV apart.", "In 11 random cases on flat metals, a wider cell changed barriers by a mean of 0.01 eV (3% of their mean size) and at most 0.07 eV, and adsorption energies by a mean of 0.04 eV (1% of their mean size) and at most 0.11 eV. In one more the two cells' lowest sites were unlike structures, 1.1 eV apart."], "meanings": "An adsorption energy is from the clean slab and the free atom, and is negative where the atom binds. A barrier for hopping is the highest saddle on the lowest route that was found from the adatom's lowest site to a copy of it, less that site's energy. A structure counts as rearranged, and not as a site, if an atom of the slab has left its place, or if the adatom lies over 2 Å below where it would touch the slab from above (by covalent radii).", "energies_eV": {"barrier for hopping, in the easiest direction": {"r²SCAN+rVV10": 0.192, "PBEsol": 0.201, "RPBE": 0.141}, "adsorption energy": {"r²SCAN+rVV10": -3.066, "PBEsol": -3.05, "RPBE": -2.25}}, "agreement_between_methods": ["The barrier for hopping spans 0.060 eV among these 3 methods, or 34% of their mean size.", "The adsorption energy spans 0.816 eV among these 3 methods, or 29% of their mean size.", "They agree on the sign of each energy that more than one of them gives."], "rates_per_second": {"about": "At 25, 100, 250 and 400 °C, for crossing one copy of that saddle from the site that its barrier counts from, by transition-state theory with no tunnelling or recrossing. Every method takes r²SCAN+rVV10's prefactors, which treat the adatom alone, on a held slab, as a quantum harmonic oscillator. The prefactors haven't been checked against measurements, and an error of 0.1 eV in a barrier changes a rate 49-fold at 25 °C and 5.6-fold at 400 °C.", "hopping, in the easiest direction": {"prefactor": "5.9e11, 5.9e11, 5.9e11, 5.9e11 (from vibrations of 0.6, 2.3 and 3.8 THz at the site, and 2.1 and 3.9 THz across the saddle)", "note": "The barrier is under 3 kT from 400 °C in RPBE. The motion is then no longer by separate hops, and the rate is only a scale.", "r²SCAN+rVV10": "3.4e8, 1.5e9, 8.4e9, 2.2e10", "PBEsol": "2.4e8, 1.1e9, 6.9e9, 1.9e10", "RPBE": "2.5e9, 7.4e9, 2.6e10, 5.2e10", "fastest_over_slowest": "10, 6.5, 3.8, 2.8"}}, "routes_in_r²SCAN+rVV10": {"barrier for hopping, in the easiest direction": "Routes of this height span the whole plane. On the corrected potential one of them has 1 move, of 2.8 Å, and advances by (0.9, -2.6) Å."}, "sites_and_saddles_in_r²SCAN+rVV10": {"lowest site": {"place": "a long bridge (the lattice's own site)", "nearest_neighbours_A": "2 Mo at 2.73, 1 Mo at 3.08, 1 Mo at 3.13", "height_over_the_clean_slab's_outermost_atom_A": 2.14, "most_displaced_atom_of_the_slab": "Mo, by 0.06 Å", "adatom's_Bader_charge_e": -0.28, "adatom's_Hirshfeld_moment_muB": 0.0, "change_in_the_work_function_eV": -0.21, "atoms_around_the_adatom_A": "Ag 0.00 0.00 0.00; Mo -1.00 -1.35 -2.16; Mo 0.93 1.39 -2.16; Mo 1.84 -1.30 -2.10; Mo -1.90 1.34 -2.10; Mo -0.03 0.02 -4.19"}, "saddle of the hop": {"energy_over_the_lowest_site_eV": 0.192, "place": "a short bridge", "nearest_neighbours_A": "2 Mo at 2.70", "height_over_the_clean_slab's_outermost_atom_A": 2.24, "most_displaced_atom_of_the_slab": "Mo, by 0.09 Å", "adatom's_Bader_charge_e": -0.25, "adatom's_Hirshfeld_moment_muB": 0.0, "change_in_the_work_function_eV": -0.24, "adatom's_rough_share_of_the_motion_along_the_path": 0.99, "atoms_around_the_adatom_A": "Ag 0.00 0.00 0.00; Mo -1.48 0.01 -2.26; Mo 1.49 -0.02 -2.25; Mo 0.45 2.62 -2.22; Mo -0.44 -2.63 -2.22; Mo -2.33 2.64 -2.22; Mo 2.34 -2.65 -2.22"}}, "clean_surface": {"work_function_eV": {"r²SCAN+rVV10": 4.62, "PBEsol": 4.6, "RPBE": 4.31}, "top_layer's_d_band_centre_from_the_Fermi_level_eV": {"r²SCAN+rVV10": {"Mo": -0.19}}}, "free_atom": {"moment_muB": {"r²SCAN+rVV10": 1.0, "PBEsol": 1.0, "RPBE": 1.0}}, "run_times": ["r²SCAN+rVV10 relaxation of a bulk metal in the DFT code (1 atoms): 9 s on 8 vCPUs (AMD EPYC).", "r²SCAN+rVV10 relaxation of a clean slab (64 atoms): 474 s on 16 vCPUs (AMD EPYC).", "search for sites and paths on the learned potential PET-MAD-S v1.6.0 (65 atoms): 121 s on 8 vCPUs (Intel Xeon).", "r²SCAN+rVV10 single points that steer the search in the DFT code, 2 runs (65 atoms): 89 to 193 s each on 16 vCPUs (AMD EPYC, Intel Xeon 6975P-C).", "search for sites and paths on the learned potential PET-OMat-S v1.0.0, corrected to the DFT points so far, 2 runs (65 atoms): 135 to 290 s each on 8 vCPUs (AMD EPYC).", "r²SCAN+rVV10 points that settle a minimum, and its search for lower states, in the DFT code (65 atoms): 1,583 s on 16 vCPUs (Intel Xeon).", "r²SCAN+rVV10 points that settle a saddle, and its search for lower states, in the DFT code (65 atoms): 577 s on 16 vCPUs (AMD EPYC).", "r²SCAN+rVV10 single point of a clean slab, with the search for lower states, in the DFT code (64 atoms): 495 s on 16 vCPUs (AMD EPYC).", "r²SCAN+rVV10 states of a free atom in the DFT code (1 atoms): 28 s on 8 vCPUs (AMD EPYC).", "r²SCAN+rVV10 single points for the adatom's vibrations in the DFT code, 2 runs (65 atoms): 325 to 338 s each on 16 vCPUs (AMD EPYC 9755, Intel Xeon 6975P-C).", "PBEsol relaxation of a bulk metal in the DFT code (1 atoms): 7 s on 8 vCPUs (AMD EPYC).", "PBEsol relaxation of a clean slab, 2 runs (64 atoms): 24 to 215 s each on 16 vCPUs (AMD EPYC).", "PBEsol single point of a clean slab, with the search for lower states, in the DFT code (64 atoms): 201 s on 16 vCPUs (AMD EPYC).", "PBEsol states of a free atom in the DFT code (1 atoms): 9 s on 8 vCPUs (AMD EPYC).", "PBEsol points that settle a minimum, and its search for lower states, in the DFT code (65 atoms): 230 s on 16 vCPUs (AMD EPYC).", "PBEsol points that settle a saddle, and its search for lower states, in the DFT code (65 atoms): 329 s on 16 vCPUs (Intel Xeon).", "RPBE relaxation of a bulk metal in the DFT code (1 atoms): 7 s on 8 vCPUs (AMD EPYC).", "RPBE relaxation of a clean slab, 2 runs (64 atoms): 21 to 358 s each on 16 vCPUs (AMD EPYC).", "RPBE single point of a clean slab, with the search for lower states, in the DFT code (64 atoms): 297 s on 16 vCPUs (AMD EPYC).", "RPBE states of a free atom in the DFT code (1 atoms): 10 s on 8 vCPUs (AMD EPYC).", "RPBE points that settle a minimum, and its search for lower states, in the DFT code (65 atoms): 898 s on 16 vCPUs (Intel Xeon).", "RPBE points that settle a saddle, and its search for lower states, in the DFT code (65 atoms): 303 s on 16 vCPUs (AMD EPYC)."]}